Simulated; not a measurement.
{"formula": "Hf6NiP2", "space_group": "P-62m", "property": "electric field gradients and quadrupole couplings", "method": {"name": "r²SCAN", "program": "our DFT code", "known_error": "In our tests on 74 crystals, 83 quadrupole couplings of various elements lay typically 10% from the measured ones, and within 25% four times in five, though small ones can be far off."}, "notes": ["The gradients are for atoms at rest. Vzz is the tensor's principal value of largest size. A coupling is the size of eQVzz/h, for the isotope's tabulated quadrupole moment Q (Stone, IAEA, INDC(NDS)-0833, 2021). A site's number counts its element's sites in the structure's order.", "Spin–orbit coupling is left out, which can move the gradients at and beside Hf. In our tests it moved some heavy elements' by next to nothing, and Bi's in Bi₂Se₃ by over half.", "The gradient at Ni is less sure than the known error says. In our repeats of gradients over 0.3 × 10²¹ V/m² that passed our other checks, our DFT code's and VASP's sizes differed by over a quarter at 17 of 48 sites of Ni and 12 of 44 of Ir, against 4% of all others."], "caution": "Some of these results are doubtful; see the notes after them.", "values": {"sites": {"Hf1": {"Vzz_1e21_V_per_m2": -17.4, "asymmetry": 0.54, "Vzz_axis": "at right angles to c (towards a neighbouring Ni)", "isotope": "177Hf", "quadrupole_coupling_size_MHz": 1417, "highest_NQR_line_MHz": 294}, "Hf2": {"Vzz_1e21_V_per_m2": -11.1, "asymmetry": 0.43, "Vzz_axis": "along c", "isotope": "177Hf", "quadrupole_coupling_size_MHz": 900, "highest_NQR_line_MHz": 189}, "Ni": {"Vzz_1e21_V_per_m2": 6.85, "asymmetry": 0.0, "isotope": "61Ni", "quadrupole_coupling_size_MHz": 26.8, "highest_NQR_line_MHz": 13.4}, "P": {"Vzz_1e21_V_per_m2": -0.69, "asymmetry": 0.0}}}, "structure": {"cell": {"a": 7.268, "c": 3.525}, "sites": [["Hf", "3f", 0.4124, 0, 0], ["Hf", "3g", 0.7487, 0, 0.5], ["Ni", "1a", 0, 0, 0], ["P", "2d", "1/3", "2/3", 0.5]], "relaxed_in": "r²SCAN", "starting_structure": "a calculated one from the Alexandria database"}, "ground_state": {"method": "r²SCAN", "program": "our DFT code", "energy_above_hull_meV_per_atom": 39, "magnetic_order": "none"}, "notes_on_the_results": {"notes": ["At Ni and P, a coarser mesh of k-points may change the gradient by up to a quarter, or by 0.04 × 10²¹ V/m² where it is small."]}, "run_times": {"this_property": ["Our DFT code, r²SCAN single point with electric field gradients (9 atoms, 3,312 k-points): 79 s on 16 vCPUs (Intel Xeon).", "Our DFT code, r²SCAN single point with electric field gradients (9 atoms, 1,458 k-points): 1.9 min on 4 vCPUs (Intel Xeon).", "Together these used 29 vCPU-minutes."]}}